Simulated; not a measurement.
{"formula": "HfZr2B6", "space_group": "P6/mmm", "property": "electron–phonon coupling and superconductivity", "method": {"name": "Harmonic phonons and their coupling to the electrons by linear response in r²SCAN, without spin–orbit coupling, and then the isotropic Eliashberg equations, with an assumed μ* of 0.13, the conventional value (arXiv:cond-mat/9604124), which we take at the phonons' root mean square energy", "program": "dft", "known_error": "In our tests on 39 superconductors it gave 0.3 to 5.5 times the measured transition temperature, and typically 1.3 times, on 20 its λ was typically 1.5 times the value inferred from experiment, and a few metals that hardly superconduct, or don't, got transitions of up to 12 K."}, "notes": ["The mesh of phonons stands for a supercell 14 Å wide. The electrons' smearing of 0.4 eV, with which the phonons were calculated, can hide a weak charge-density wave. For the sums over the Fermi surface, the phonons and their coupling were interpolated onto a much denser mesh.", "A transition temperature of zero means that none was found down to 0.1 K."], "structure": {"cell": {"a": 5.469, "c": 3.527}, "sites": [["Hf", "1a", 0, 0, 0], ["Zr", "2c", "1/3", "2/3", 0], ["B", "6k", 0.332, 0, 0.5]], "relaxed_in": "r²SCAN", "starting_structure": "a calculated one from the Alexandria database"}, "values": {"electron_phonon_coupling_lambda": 0.13, "lambda_by_the_element_that_moves": {"Hf": 0.02, "Zr": 0.05, "B": 0.06}, "three_lowest_branches_share_of_lambda_percent": 15, "most_strongly_coupled_share_of_the_zone_that_gives_half_of_lambda_percent": 36, "superconducting_temperature_K": 0.0, "superconducting_temperature_at_other_mu_star_K": {"0.10": 0, "0.16": 0}, "superconducting_temperature_anisotropic_K": 0.0, "sommerfeld_coefficient_with_phonon_enhancement_mJ_per_K2_per_mol_of_formula_units": 2.1, "states_of_both_spins_at_fermi_level_per_eV_per_atom": 0.09, "plasma_energy_eV": 4.6, "root_mean_square_fermi_speed_1e6_m_per_s": 0.96, "coupling_weighted_logarithmic_mean_phonon_energy_meV": 43, "coupling_weighted_root_mean_square_phonon_energy_meV": 56, "lambda_times_mean_square_phonon_energy_meV2": 410, "phonon_energy_below_which_half_of_lambda_lies_meV": 33, "highest_phonon_energy_meV": 100}, "ground_state": {"method": "r²SCAN", "program": "dft", "energy_above_hull_meV_per_atom": 1, "magnetic_order": "none"}, "notes_on_the_results": {"notes": ["With an eighth of the points on the mesh for the Fermi surface, λ comes out 2% higher. The full mesh's density of states is within 3% of the converged one. The phonons' own mesh wasn't refined. At q = (0.5, 0, 0) and q = (0.5, 0, 0.5) in the reciprocal axes of the cell that is given, where a distortion would double the primitive cell, the phonons are merely interpolated, so an instability there could be missed."]}, "run_times": {"this_property": ["r²SCAN single point, 2 runs (9 atoms): 6 s (175 k-points) and 13 s (1,134 k-points) on 4 vCPUs (Intel Xeon).", "r²SCAN relaxation (9 atoms, 539 k-points, 4 steps): 12 s on 4 vCPUs (Intel Xeon).", "r²SCAN DFPT electron–phonon coupling with its ground state, Boltzmann resistivity and Eliashberg equations (9 atoms, 288 k-points, 36-point q-mesh, 7,776-point fine k- and q-mesh): 5.9 min on 60 vCPUs (Intel Xeon).", "Together these used 5.9 vCPU-hours."]}}